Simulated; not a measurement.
{"formula": "Mg16GaAl12", "space_group": "I-43m", "property": "plasma frequency and Fermi velocity", "method": {"name": "r²SCAN", "program": "The DFT code and BoltzTraP2 26.3.1", "known_error": "In our tests on 28 metals, its plasma frequencies missed the measured ones by 13% in the median and were mostly too high, most of all in the magnets Fe and FeSn, at 1.7 and 2.6 times the measured."}, "notes": ["BoltzTraP2 interpolated the bands from 1771 irreducible k-points. The sums over the Fermi surface are at 300 K, without spin–orbit coupling. The plasma frequency is Drude's, unscreened. All electrons are taken to have one mean free path λ, which isn't calculated. Correlations that make electrons heavier are left out."], "values": {"plasma_frequency_eV": 4.45, "rms_fermi_velocity_1e5_m_per_s": 6.96, "resistivity_times_mean_free_path_1e-16_ohm_m2": 19.2}, "structure": {"cell": {"a": 10.456}, "sites": [["Mg", "8c", 0.1664, 0.1664, 0.1664], ["Mg", "24g", 0.1431, 0.1431, 0.4565], ["Ga", "2a", 0, 0, 0], ["Al", "24g", 0.0912, 0.0912, 0.7233]], "relaxed_in": "r²SCAN", "starting_structure": "a calculated one from the Materials Project"}, "ground_state": {"method": "r²SCAN", "program": "dft", "energy_above_hull_meV_per_atom": 31, "magnetic_order": "none"}, "notes_on_the_results": {"notes": ["On their own k-mesh, these sums have 0.31 states per eV and atom at the Fermi level.", "The remaining notes are on the crystal's structure and ground state.", "Another structure of this formula, one from the Materials Project in space group Cm, lies 18 meV per atom below the crystal."]}, "run_times": {"this_property": ["r²SCAN single point with band energies, 14 runs (29 atoms, 5×5×5 k-mesh): from 15 s (bands at 10 k-points) to 5.4 min (bands at 680 k-points) on 16 vCPUs, summing to 29 min.", "BoltzTraP2, band interpolation and Boltzmann transport, 6 runs (29 atoms, 12 bands): from 4 s (10 irreducible k-points) to 54 s (1,771 irreducible k-points) on 4 vCPUs (Intel Xeon), summing to 97 s.", "Together these used 7.9 vCPU-hours."]}}